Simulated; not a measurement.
{"what": "Modifying a surface, as before an etch: N replaced by O, on bare TiN(100)", "coverage": "8 exchanges in the cell, which is 11.2 per nm², or 1 for each (1×1) cell of the unreconstructed face", "series": "The coverage changes, through 1, 2, 4, 6 and 8 in the cell.", "method": "Plane-wave PAW DFT in our DFT code, with a smooth cutoff centred on 570 eV, a shifted 4×4 mesh, a dipole correction, and Gaussian smearing of 0.2 eV, extrapolated to zero. Slabs and gases were relaxed in r²SCAN+rVV10. RPBE and rev-vdW-DF2 are single points on the r²SCAN+rVV10 structures and lattice, and of those only rev-vdW-DF2 has dispersion. The cell keeps the untreated lattice, so a modified layer can be strained. Energies have no zero-point, thermal or spin–orbit terms, and none is a barrier. Each slab's energy had a search for lower electronic states, spin-polarised ones included. Each gas is the lowest of a few shapes, in each functional's own lowest spin, which needn't be the measured ground state.", "starting_surface": "Ti₃₂N₃₂, over 71.4 Å². The slab was cut from the bulk crystal, with 4 atomic layers. The lowest 2 are held at the bulk's places.", "search": "Basin hopping with short anneals, on the learned potentials PET-MAD-XS and PET-MAD-S (1.6), which have no spin, tried 17,335 structures, with the added atoms on the surface, in its bonds and beneath it. From the lowest, 400 more were tried on another learned potential. The lowest structures on like materials were also tried here, first on a learned potential. The surface's own atoms could move, but none was added or lost beyond the exchange, which fixes only the net composition. A structure didn't count if a molecule had come off, if two like added atoms had bonded, if one lay among the held atoms, or if it stood over 6 Å above the starting top. DFT calculated 20 of them and relaxed 5, with PET-MAD-S choosing the optimiser's steps. DFT ranked them without spin, apart from the few that had a search for lower states, and then tried 7 of the others again with spin. The lowest in this cell needn't be the real surface's form, nor one that it can reach.", "known_errors": "This surface's values haven't been checked against measurements. On elemental metals, r²SCAN+rVV10 overbound 14 measured adatoms by a mean 12% of their bonds (0.41 eV), and RPBE erred by 5%. Against nine measured enthalpies of reactions among main-group gases, the bare electronic energies were off by a mean 2% (0.16 eV) in r²SCAN+rVV10, 8% in RPBE, 5% in rev-vdW-DF2 and 2% in HSE06. Against four of tungsten's fluorides, which also lack spin–orbit coupling, r²SCAN+rVV10 overbound by a mean 7% (0.9 eV). Removal energies haven't been checked against measurements, and aren't etch rates. They can jump by several eV between coverages, with how well the hole heals. Of about 1,600 whose remaining atoms another calculation also reached, a fifth were over 10% lower with the rest in its lowest known form. RPBE's removal energies can be far below the others'. In one test each on Si, TiN and HfO₂, relaxing the slabs in RPBE at its own volume raised them by 1, 5 and 19% (up to 0.65 eV), which closed under a fifth of that difference. A second search, twice as hard and from another seed, ended over 0.05 eV a cell above or below the first in 3 of 78 plain overlayers, and in 33 of 76 rebuilt layers. Those 33 differed by a median 3% of the mean reaction energy (0.04 eV), and four by over 10%. On the same structures and one k-point, VASP differed from our DFT code by a mean 0.7% in both 173 reaction energies (0.01 eV) and 100 removal energies (0.03 eV). Lower structures can still have been missed. A rebuilt layer's shift of levels depends on the structure that its search ended in, which all the methods share. In 76 such layers a second search moved it by a mean 22% (0.24 eV) in r²SCAN+rVV10, and by up to 2 eV, with a change of sign. It moved 78 plain overlayers' shifts by a mean 4%, and seven of those by 0.05 to 0.5 eV. We relaxed six structures on this face again in r²SCAN+rVV10, on a slab with two more free layers. That raised their mean reaction energies by 1 to 5% (0.05 to 0.13 eV), and moved their changes of the work function by at most 4%.", "doubts": ["Some of these results are doubtful; see the notes after them."], "lowest_structure_in_r²SCAN+rVV10": "Back bonds broken in the cell, besides those of the atoms that were exchanged: 0. Added atoms that lie beneath a neighbour: 1.", "reaction_energies_eV (negative is downhill)": [{"reaction": "N(surface) + H₂O(g) + 1/2 H₂(g) → O(surface) + NH₃(g)", "mean_from_the_starting_surface": {"r²SCAN+rVV10": -0.18, "RPBE": -0.13, "rev-vdW-DF2": -0.15}, "methods_on_its_sign": "they agree", "mean_from_6_to_8_in_the_cell": {"r²SCAN+rVV10": 0.13, "RPBE": 0.16, "rev-vdW-DF2": 0.21}}, {"reaction": "N(surface) + 1/2 O₂(g) → O(surface) + 1/2 N₂(g)", "mean_from_the_starting_surface": {"r²SCAN+rVV10": -1.67, "RPBE": -1.68, "rev-vdW-DF2": -1.74}, "methods_on_its_sign": "they agree"}], "taking_off_an_atom": {"about": "The energy to take one atom of the surface into the gas, alone or with ligands from within 5 Å. PET-MAD-S ranked up to 12 unlike atoms that have enough within that reach, mostly with only their own and the nearest others, and DFT relaxed what the easiest of those left behind. That had no further search, so each value is an upper bound on its reaction's energy in this cell. A lone atom was taken from a modified site. Bonds and moves are net changes, since a like atom can drop into the hole. Only these products were tried.", "from_this_surface": [{"leaves_as": "Ti(g)", "its_unpaired_electrons_in_r²SCAN+rVV10": 4, "energy_eV": {"r²SCAN+rVV10": 4.92, "RPBE": 4.48, "rev-vdW-DF2": 5.45}, "methods_on_the_sign": "they agree", "bonds_cut": {"Ti–O": 5}, "net_bonds_gained_by_the_rest": {"Ti–O": 1}, "atoms_tried": 5, "largest_move_of_the_rest_Å": 0.73, "doubts": ["Some of these results are doubtful; see the notes after them."], "notes_on_the_results": {"doubts": ["It's magnetic in r²SCAN+rVV10 (1.1 μB over all atoms) but hardly or not at all in RPBE, so that may be r²SCAN's known excess of magnetism."]}}, {"leaves_as": "TiO₂(g)", "its_unpaired_electrons_in_r²SCAN+rVV10": 0, "energy_eV": {"r²SCAN+rVV10": 8.87, "RPBE": 6.61, "rev-vdW-DF2": 8.49}, "methods_on_the_sign": "they agree", "bonds_cut": {"Ti–O": 10}, "its_ligands": "It had 2 of its 2 ligands already.", "atoms_tried": 5, "largest_move_of_the_rest_Å": 0.21, "doubts": ["Some of these results are doubtful; see the notes after them."], "notes_on_the_results": {"doubts": ["It's magnetic in r²SCAN+rVV10 (3.6 μB over all atoms) but hardly or not at all in rev-vdW-DF2, so that may be r²SCAN's known excess of magnetism."]}}, {"leaves_as": "NO(g)", "its_unpaired_electrons_in_r²SCAN+rVV10": 1, "energy_eV": {"r²SCAN+rVV10": 10.15, "RPBE": 8.12, "rev-vdW-DF2": 9.54}, "methods_on_the_sign": "they agree", "bonds_cut": {"Ti–N": 6, "Ti–O": 5}, "net_bonds_gained_by_the_rest": {"Ti–O": 1}, "its_ligands": "It had none of its 1 ligand, and took 1 from other atoms.", "atoms_tried": 5, "largest_move_of_the_rest_Å": 0.5}], "from_the_starting_surface": [{"leaves_as": "Ti(g)", "its_unpaired_electrons_in_r²SCAN+rVV10": 4, "energy_eV": {"r²SCAN+rVV10": 8.52, "RPBE": 8.07, "rev-vdW-DF2": 9.17}, "methods_on_the_sign": "they agree", "bonds_cut": {"Ti–N": 5}, "atoms_tried": 1, "largest_move_of_the_rest_Å": 0.13}]}, "the_modified_layer": {"about": "All in r²SCAN+rVV10, as means over each group. For the surface's own atoms, two numbers are the values before and after the modification. Bonds are judged by distance. A back bond joins two of the starting surface's atoms, other than H and terminal groups, and counts as broken once it's 25% longer or another atom has gone into it. ICOHP (more negative for a stronger covalent bond, and not a bond energy) and the bond order ICOBI come from our DFT code's own, still provisional projection, and compare only between bonds of the same elements. Bader's charges are left out where their basins are in doubt. Löwdin's depend on the projection, and show only trends.", "added_atoms": [{"atoms": "6 O, bonded to 5 Ti", "height_over_those_Å": 0.56, "Bader_charge_e": -1.45, "Löwdin_charge_e": -0.83, "O–Ti": {"length_Å": 2.183, "range_Å": [2.11, 2.39], "ICOHP_eV": -2.49, "ICOBI": 0.34}}, {"atoms": "1 O, bonded to 4 Ti", "height_over_those_Å": 0.91, "Bader_charge_e": -1.36, "Löwdin_charge_e": -0.77, "O–Ti": {"length_Å": 2.096, "range_Å": [2.06, 2.12], "ICOHP_eV": -3.01, "ICOBI": 0.45}}, {"atoms": "1 O, bonded to 6 Ti, with at least one of those over 0.6 Å above it", "height_over_those_Å": 0.05, "Bader_charge_e": -1.46, "Löwdin_charge_e": -0.78, "O–Ti": {"length_Å": 2.159, "range_Å": [2.06, 2.21], "ICOHP_eV": -2.36, "ICOBI": 0.29}}], "lowest_and_highest_added_atom_over_the_starting_top_Å": [-2.12, 0.78], "mean_distance_to_the_nearest_like_added_atom_Å": {"O": 2.97}, "the_surface's_atoms": [{"atoms": "5 Ti, bonded to 1 O of the added atoms", "rise_Å": -0.02, "Bader_charge_e": [1.79, 1.71], "change_of_Löwdin_charge_e": -0.03, "back_bonds_an_atom": {"before": 6.0, "kept": 4.8, "lost_in_the_exchange": 1.2}, "kept_back_bonds": {"to": "N", "length_Å": [2.111, 2.106], "ICOHP_eV": [-3.13, -3.17], "ICOBI": [0.431, 0.442]}}, {"atoms": "3 Ti, bonded to 2 O of the added atoms", "rise_Å": -0.02, "Bader_charge_e": [1.78, 1.77], "change_of_Löwdin_charge_e": 0.0, "back_bonds_an_atom": {"before": 6.0, "kept": 4.0, "lost_in_the_exchange": 2.0}, "kept_back_bonds": {"to": "N", "length_Å": [2.109, 2.08], "ICOHP_eV": [-3.12, -3.4], "ICOBI": [0.428, 0.482]}}, {"atoms": "4 Ti, bonded to 3 O of the added atoms", "rise_Å": 0.0, "Bader_charge_e": [1.84, 1.7], "change_of_Löwdin_charge_e": -0.04, "back_bonds_an_atom": {"before": 5.0, "kept": 2.0, "lost_in_the_exchange": 3.0}, "kept_back_bonds": {"to": "N", "length_Å": [2.054, 2.016], "ICOHP_eV": [-3.7, -3.9], "ICOBI": [0.619, 0.646]}}, {"atoms": "3 Ti, bonded to 4 O of the added atoms", "rise_Å": 0.02, "Bader_charge_e": [1.84, 1.5], "change_of_Löwdin_charge_e": -0.08, "back_bonds_an_atom": {"before": 5.0, "kept": 1.0, "lost_in_the_exchange": 4.0}, "kept_back_bonds": {"to": "N", "length_Å": [1.99, 2.027], "ICOHP_eV": [-4.02, -3.6], "ICOBI": [0.687, 0.599]}}, {"atoms": "1 Ti, bonded to 5 O of the added atoms", "rise_Å": 0.06, "Bader_charge_e": [1.84, 1.45], "change_of_Löwdin_charge_e": -0.07, "back_bonds_an_atom": {"before": 5.0, "kept": 0.0, "lost_in_the_exchange": 5.0}}], "broken_back_bonds_in_the_cell": 0}, "levels_eV": {"work_function_before_and_after": {"r²SCAN+rVV10": [2.8, 2.41], "RPBE": [2.63, 2.23], "rev-vdW-DF2": [3.19, 2.86]}, "its_change": {"r²SCAN+rVV10": -0.39, "RPBE": -0.4, "rev-vdW-DF2": -0.33}}, "other_structures": {"others_that_r²SCAN+rVV10_relaxed_to_within_0.01_to_0.2_eV_a_cell": 3, "some_with_other_sites_or_bonds (which needn't be the next lowest)": [{"r²SCAN+rVV10_energy_above_this_one_eV_a_cell": 0.1, "added_atoms": "6 O bonded to 5 Ti; 2 O bonded to 4 Ti. Broken bonds of the surface's own: 0."}]}, "structure": {"about": "Relaxed in r²SCAN+rVV10, in Cartesian Å, and without its 16 deepest atoms.", "cell": [[8.449, 0.0, 0.0], [0.0, 8.449, 0.0], [0.0, 0.0, 26.0]], "added": ["O 4.22 6.37 9.17", "O 6.33 0.00 8.43", "O 2.12 0.00 8.43", "O 6.32 4.24 8.43", "O 2.13 4.24 8.43", "O 8.45 6.34 8.33", "O 4.22 2.11 8.30", "O 4.22 4.18 6.26"], "others": ["N 0.00 2.12 8.56", "Ti 4.22 4.51 8.29", "Ti 4.22 8.25 8.27", "Ti 6.13 6.34 8.24", "Ti 2.31 6.34 8.24", "Ti 8.45 4.13 8.24", "Ti 0.00 0.12 8.23", "Ti 2.01 2.12 8.22", "Ti 6.44 2.12 8.22", "Ti 0.00 2.10 6.32", "Ti 4.22 6.39 6.25", "N 8.45 8.44 6.25", "N 2.13 2.12 6.24", "N 6.32 2.12 6.24", "N 4.22 0.01 6.24", "N 2.10 6.34 6.24", "N 6.35 6.34 6.24", "N 8.45 4.24 6.23", "Ti 2.03 4.25 6.20", "Ti 6.41 4.25 6.20", "Ti 2.12 8.44 6.18", "Ti 6.33 8.44 6.18", "Ti 4.22 2.03 6.16", "Ti 0.00 6.35 6.16", "Ti 4.22 4.22 4.11", "Ti 6.34 6.34 4.11", "Ti 4.22 0.00 4.11", "Ti 6.34 2.11 4.11", "Ti 0.00 4.22 4.11", "Ti 2.11 6.34 4.11", "Ti 0.00 0.00 4.11", "Ti 2.11 2.11 4.11", "N 6.34 4.22 4.11", "N 0.00 6.34 4.11", "N 6.34 0.00 4.11", "N 0.00 2.11 4.11", "N 2.11 4.22 4.11", "N 4.22 6.34 4.11", "N 2.11 0.00 4.11", "N 4.22 2.11 4.11"]}, "second_code": {"method": "r²SCAN+rVV10 single points on the same structures, in our DFT code and in VASP (600 eV), in eV. Both use one k-point, so they compare the codes and aren't converged values.", "N(surface) + H₂O(g) + 1/2 H₂(g) → O(surface) + NH₃(g)": {"our DFT code": -0.21, "VASP": -0.2}}, "notes_on_the_results": {"doubts": ["An added atom is bonded to a held one, so the slab is thin for this layer."]}, "run_times": ["r²SCAN+rVV10 relaxation of the starting surface in our DFT code, with other functionals' single points (64 atoms): 906 s on 16 vCPUs (AMD EPYC).", "r²SCAN+rVV10 relaxations of a gas in our DFT code, with other functionals' single points, 8 runs (1 to 4 atoms): 29 to 800 s each on 8 vCPUs (AMD EPYC).", "relaxations with the treatment undone, on the learned potential PET-MAD-S (1.6): 45 s on 32 vCPUs (AMD EPYC).", "r²SCAN+rVV10 relaxations of the surfaces that products leave behind, in our DFT code, with other functionals' single points, 2 runs (62 to 63 atoms): 399 to 3,333 s each on 32 vCPUs (AMD EPYC).", "basin hopping on the learned potentials PET-MAD-XS and PET-MAD-S (1.6), 2 runs (64 atoms): 1,044 to 1,315 s each on 16 vCPUs (AMD EPYC).", "relaxations with a learned potential, and not DFT, 4 runs (64 atoms): 1 to 23 s each on one shared H100.", "r²SCAN+rVV10 relaxations of a coverage's candidates in our DFT code, with other functionals' single points, 2 runs (64 atoms): 4,159 to 6,922 s each on 32 vCPUs (AMD EPYC, Intel Xeon).", "single point with r²SCAN+rVV10 in our DFT code, 2 runs (64 atoms): 261 to 390 s each on 16 vCPUs (AMD EPYC, Intel Xeon)."]}